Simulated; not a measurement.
{"formula": "BaGaSn2", "space_group": "P2_1/m", "property": "electric field gradients and quadrupole couplings", "method": {"name": "r²SCAN", "program": "dft", "known_error": "In our tests on 74 crystals, 83 quadrupole couplings of various elements lay typically 10% from the measured ones, and within 25% four times in five, though small ones can be far off."}, "notes": ["The gradients are for atoms at rest. Vzz is the tensor's principal value of largest size. A coupling is the size of eQVzz/h, for the isotope's tabulated quadrupole moment Q (Stone, IAEA, INDC(NDS)-0833, 2021). A site's number counts its element's sites in the structure's order.", "Spin–orbit coupling is left out, which can move the gradients at and beside Sn. In our tests it moved some heavy elements' by next to nothing, and Bi's in Bi₂Se₃ by over half.", "The remaining notes are on the crystal's structure and ground state.", "r²SCAN puts grey tin, the reference for Sn, about 0.1 eV per atom too far below white tin, the metal (against the real difference in Mehl et al., arXiv:2010.07168). So a metal's formation energy can be about 0.1 eV too high for each Sn atom, as our fit to measured intermetallics also finds, with a wide scatter. That changes its energy above the hull only where elemental Sn is a competing phase."], "caution": "Some of these results are doubtful; see the notes after them.", "structure": {"cell": {"a": 5.441, "b": 4.719, "c": 9.841, "beta": 105.42}, "sites": [["Ba", "2e", 0.0797, 0.25, 0.2131], ["Ga", "2e", 0.2979, 0.25, 0.6429], ["Sn", "2e", 0.5528, 0.25, 0.9224], ["Sn", "2e", 0.7404, 0.25, 0.5075]], "relaxed_in": "r²SCAN", "starting_structure": "a calculated one from the Alexandria database"}, "values": {"sites": {"Ba": {"Vzz_1e21_V_per_m2": 3.01, "asymmetry": 0.61, "isotope": "137Ba", "quadrupole_coupling_size_MHz": 17.2, "highest_NQR_line_MHz": 9.11}, "Ga": {"Vzz_1e21_V_per_m2": 4.05, "asymmetry": 0.05, "Vzz_axis": "along a", "isotope": "69Ga", "quadrupole_coupling_size_MHz": 16.8, "highest_NQR_line_MHz": 8.38}, "Sn1": {"Vzz_1e21_V_per_m2": -12.5, "asymmetry": 0.38}, "Sn2": {"Vzz_1e21_V_per_m2": -14.6, "asymmetry": 0.92}}}, "ground_state": {"method": "r²SCAN", "program": "dft", "energy_above_hull_meV_per_atom": 37, "magnetic_order": "none"}, "notes_on_the_results": {"notes": ["By Löwdin's projections, Ga's p orbital along the axis of Vzz holds 0.69 electrons, and the two across it 0.74 each on average. These counts move charge from anions to cations, so they compare only between sites with like neighbours, and to about 0.03 electron. In our tests an imbalance of under 0.2 electron followed the gradient poorly.", "At Ba, Sn1 and Sn2, a coarser mesh of k-points may change the gradient by up to a quarter, or by 0.04 × 10²¹ V/m² where it is small.", "Where the asymmetry is near 1, Vzz's sign and axis say little."]}, "run_times": {"this_property": ["r²SCAN single point with electric field gradients, 2 runs (8 atoms): 15 s (768 k-points) and 32 s (1,650 k-points) on 16 vCPUs (AMD EPYC).", "r²SCAN single point (8 atoms, 378 k-points): 15 s on 16 vCPUs (AMD EPYC).", "Together these used 17 vCPU-minutes."]}}